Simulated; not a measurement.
{"material": "amorphous Ta₈₃Hf₁₇ oxide", "family": "optical oxide films and glasses", "design": {"base": "Ta", "second": "Hf", "second_percent": 17, "third": null, "third_percent": 0, "fourth": null, "fourth_percent": 0}, "nominal_atomic_percent": {"Hf": 4.98, "O": 70.72, "Ta": 24.3}, "method": "One cell of this glass, which learned potentials quenched from the melt and DFT then relaxed. One cell's values scatter about the glass's. Springs kept the hot anions from pairing. So fast a quench leaves more disorder than a real glass has, and the composition may really crystallise or unmix. VASP then calculated the cells in r²SCAN+rVV10 at one k-point, without spin. A cell counts as relaxed if no force is over 0.15 eV/Å. A learned potential proposes how the ions follow a strain or a field, and directions in which it slides are pinned. That can leave one cell's modulus a fifth too high. The moduli are Voigt's averages, an upper bound. Neighbours are counted within 1.32 times the cation's usual distance to its three nearest anions, and their means are over the cations. The mean bond length averages each kind of bond's median. The formation energy is from the elements' crystals and molecules, whose runs had their own cutoff and k-meshes, with no correction. The electrons' responses are plain r²SCAN's. The spectrum is of independent electrons on a finer mesh, with the empty bands raised by HSE06's shift. Tauc's line is fitted where α is 30,000 to 200,000 per cm, and no gap is given where it ends well below the cells' lowest transitions. The index is at 633 nm, from ε∞ in a finite field, with that spectrum's dispersion.", "check_against_measurements": {"summary": "Against measurements on dense films and bulk glasses of oxides and oxynitrides, this method's mean error, and its root-mean-square error in a change, were: density 1% low and 5% (45 cases); Young's modulus 18% low and 21% (29 cases); index 1% high and 3% (34 cases); dielectric constant κ 3% low and 37% (76 cases); Tauc gap 13% low and 23% (31 cases, and 1 with no value). Over amorphous materials of all sorts, they were 1% high and 2% for 50 bond lengths, and 1% high and 13% for 53 coordination numbers. No formation energy or thermal conductivity was compared.", "properties": {"density": {"bar": "met", "least_change_taken_as_resolved": "12%"}, "Young's modulus": {"bar": "missed, with an error in a change of 21% (23% among films), against a bar of 11% and 64% for predicting no change", "least_change_taken_as_resolved": "26%"}, "refractive index": {"bar": "missed, with an error in a change of 4.1% among films, against a bar of 3.5% and 19% for predicting no change", "least_change_taken_as_resolved": "7%"}, "dielectric constant κ": {"bar": "missed, with an error in a change of 37% (45% among films), against a bar of 15% and 90% for predicting no change", "least_change_taken_as_resolved": "57%"}, "Tauc gap": {"bar": "missed, with an error in a change of 23%, against a bar of 9% and 39% for predicting no change", "least_change_taken_as_resolved": "26%"}, "mean bond length": {"bar": "missed, with an error in a change of 2.7% among films, against a bar of 2% and 22% for predicting no change", "least_change_taken_as_resolved": "4%"}, "mean coordination number": {"bar": "missed, with an error in a change of 13% (15% among films), against a bar of 10% and 69% for predicting no change", "least_change_taken_as_resolved": "17%"}}}, "atoms_in_the_cell": {"Hf": 5, "O": 70, "Ta": 24}, "density_g_per_cm3": 7.424, "youngs_modulus_gpa": 82.971, "mean_coordination": 5.448, "mean_bond_length_angstrom": 1.961, "formation_energy_ev_per_atom": -3.114, "static_dielectric_constant": 17.826, "refractive_index": 2.052, "tauc_gap_ev": 4.918, "bulk_modulus_gpa": 62.957, "shear_modulus_gpa": 32.401, "electronic_dielectric_constant": 4.05, "hse06_gap_between_levels_at_gamma_ev": 4.758, "failures": [], "structure_from_the_learned_potential": {"cubic_cell_side_angstrom": 11.297, "positions_angstrom": {"Hf": [[2.318, 9.29, 6.912], [2.975, 6.58, 1.3], [5.452, 1.656, 6.317], [4.258, 1.562, 9.88], [4.698, 7.395, 4.449]], "O": [[2.359, 4.677, 1.252], [0.259, 9.074, 6.776], [1.941, 11.235, 7.123], [6.094, 9.704, 1.175], [4.558, 8.908, 3.266], [1.145, 7.101, 0.52], [6.979, 10.501, 8.344], [2.953, 2.914, 10.496], [3.004, 7.687, 5.721], [8.426, 6.683, 8.976], [3.763, 11.042, 2.237], [2.431, 7.523, 3.098], [8.147, 9.501, 2.852], [3.863, 1.151, 5.124], [3.724, 3.132, 2.925], [10.18, 2.939, 0.076], [8.997, 7.36, 5.631], [3.556, 5.454, 4.68], [0.849, 1.045, 4.223], [0.824, 4.958, 3.711], [6.603, 7.719, 7.431], [10.127, 5.271, 6.996], [5.554, 3.31, 5.187], [0.261, 9.631, 10.696], [2.743, 11.148, 10.639], [10.399, 2.478, 2.859], [4.552, 1.767, 0.79], [0.258, 1.01, 10.143], [6.234, 4.291, 2.471], [8.871, 0.589, 3.997], [2.603, 8.93, 8.888], [8.748, 1.121, 9.555], [2.354, 10.175, 4.784], [1.449, 10.003, 1.777], [7.438, 4.928, 7.16], [6.219, 6.074, 4.848], [1.82, 2.678, 6.482], [1.582, 1.588, 1.27], [10.189, 5.829, 10.856], [0.036, 4.144, 8.958], [6.479, 11.289, 5.872], [6.018, 2.557, 9.818], [6.981, 7.241, 11.137], [10.713, 3.311, 5.401], [5.223, 11.003, 10.268], [6.325, 8.896, 5.053], [5.888, 5.278, 9.117], [4.396, 9.708, 7.037], [8.734, 4.693, 4.468], [7.043, 0.811, 0.491], [6.315, 0.366, 3.247], [4.322, 1.552, 7.911], [7.421, 4.655, 0.265], [7.013, 2.421, 7.389], [1.351, 5.344, 6.423], [5.222, 8.372, 9.523], [8.831, 3.927, 9.369], [4.67, 6.213, 2.673], [7.137, 7.133, 2.253], [3.435, 8.479, 0.425], [8.108, 9.744, 10.779], [4.635, 5.955, 0.229], [10.701, 2.112, 7.688], [9.702, 5.049, 2.128], [11.117, 7.275, 9.081], [10.782, 10.009, 4.031], [8.734, 9.888, 5.74], [9.588, 8.114, 0.833], [10.617, 0.128, 1.431], [0.216, 7.398, 4.727]], "Ta": [[7.038, 3.694, 8.7], [6.173, 5.81, 1.263], [10.591, 0.5, 3.243], [10.426, 4.091, 3.701], [7.552, 10.518, 4.345], [1.719, 6.264, 4.848], [10.056, 5.743, 8.785], [6.185, 9.526, 6.912], [11.054, 7.855, 10.955], [9.274, 4.495, 0.446], [6.538, 7.002, 9.244], [0.994, 11.196, 0.32], [10.305, 2.196, 9.519], [5.54, 0.2, 1.592], [2.903, 2.87, 1.093], [2.126, 1.004, 5.63], [4.859, 4.287, 3.792], [7.907, 5.846, 5.645], [3.801, 9.446, 10.216], [2.817, 9.615, 3.058], [0.3, 3.728, 6.989], [7.335, 11.246, 10.11], [7.731, 8.632, 1.186], [10.348, 8.792, 5.423]]}}, "structure_relaxed_by_dft": {"cubic_cell_side_angstrom": 11.244, "positions_angstrom": {"Hf": [[2.3, 9.259, 6.913], [2.992, 6.552, 1.287], [5.432, 1.64, 6.296], [4.196, 1.532, 9.848], [4.685, 7.378, 4.45]], "O": [[2.331, 4.67, 1.258], [0.244, 9.059, 6.772], [1.954, 11.205, 7.113], [6.051, 9.657, 1.173], [4.536, 8.871, 3.238], [1.176, 7.082, 0.482], [6.986, 10.423, 8.323], [2.92, 2.918, 10.452], [2.976, 7.68, 5.696], [8.373, 6.663, 8.917], [3.718, 11.009, 2.227], [2.418, 7.483, 3.085], [8.113, 9.461, 2.849], [3.874, 1.136, 5.069], [3.71, 3.129, 2.931], [10.224, 2.94, 0.065], [8.952, 7.34, 5.639], [3.531, 5.452, 4.66], [0.836, 1.097, 4.17], [0.8, 4.954, 3.674], [6.55, 7.572, 7.35], [10.019, 5.212, 6.93], [5.536, 3.309, 5.213], [0.258, 9.599, 10.608], [2.755, 11.104, 10.589], [10.253, 2.499, 2.789], [4.529, 1.767, 0.785], [0.326, 1.008, 10.058], [6.231, 4.252, 2.475], [8.809, 0.63, 4.02], [2.573, 8.86, 8.878], [8.745, 1.155, 9.532], [2.325, 10.16, 4.772], [1.424, 9.926, 1.752], [7.383, 4.837, 7.153], [6.168, 6.001, 4.826], [1.846, 2.684, 6.402], [1.558, 1.572, 1.289], [10.118, 5.824, 10.79], [0.056, 4.127, 8.889], [6.422, 11.197, 5.865], [6.053, 2.39, 9.793], [6.969, 7.194, 11.081], [10.67, 3.271, 5.323], [5.216, 10.948, 10.218], [6.277, 8.818, 5.041], [5.832, 5.161, 9.094], [4.382, 9.658, 7.06], [8.662, 4.696, 4.462], [7.039, 0.811, 0.545], [6.259, 0.38, 3.272], [4.293, 1.573, 7.879], [7.372, 4.582, 0.239], [7.017, 2.334, 7.375], [1.322, 5.357, 6.394], [5.213, 8.313, 9.456], [8.821, 3.907, 9.348], [4.667, 6.188, 2.659], [7.12, 7.099, 2.254], [3.449, 8.458, 0.451], [8.069, 9.737, 10.744], [4.629, 5.925, 0.203], [10.668, 2.089, 7.605], [9.635, 5.093, 2.097], [11.08, 7.238, 9.001], [10.714, 10.019, 4.027], [8.661, 9.848, 5.761], [9.564, 8.095, 0.839], [10.54, 0.127, 1.396], [0.192, 7.402, 4.671]], "Ta": [[7.021, 3.609, 8.695], [6.167, 5.772, 1.265], [10.517, 0.552, 3.213], [10.332, 4.11, 3.66], [7.517, 10.488, 4.334], [1.698, 6.258, 4.802], [10.008, 5.711, 8.72], [6.177, 9.441, 6.911], [11.009, 7.813, 10.88], [9.238, 4.452, 0.427], [6.482, 6.902, 9.197], [0.964, 11.143, 0.319], [10.32, 2.205, 9.45], [5.513, 0.206, 1.599], [2.876, 2.864, 1.108], [2.134, 0.98, 5.57], [4.863, 4.284, 3.802], [7.851, 5.83, 5.677], [3.8, 9.409, 10.171], [2.79, 9.57, 3.042], [0.313, 3.702, 6.904], [7.303, 0.012, 10.067], [7.71, 8.6, 1.166], [10.294, 8.779, 5.408]]}}, "run_times": ["melt and quench on the learned potential PET-MAD-S 1.6, 4 runs (99 atoms): 4,277 to 4,806 s each on 4 vCPUs (Intel Xeon).", "r²SCAN+rVV10 relaxation in VASP, 6 runs (99 atoms): 412 to 3,359 s each on 16 vCPUs (AMD EPYC, Intel Xeon).", "r²SCAN response to a field in VASP, 4 runs (99 atoms): 1,517 to 3,330 s each on 16 vCPUs (AMD EPYC, Intel Xeon).", "r²SCAN+rVV10 force constants in VASP, 4 runs (99 atoms): 462 to 1,055 s each on 16 vCPUs (AMD EPYC, Intel Xeon).", "r²SCAN+rVV10 elastic constants in VASP, 6 runs (99 atoms): 957 to 1,702 s each on 16 vCPUs (AMD EPYC, Intel Xeon).", "HSE06 levels in VASP, 4 runs (99 atoms): 189 to 361 s each on 16 vCPUs (AMD EPYC, Intel Xeon).", "r²SCAN optical spectrum in VASP, 4 runs (99 atoms): 473 to 1,021 s each on 16 vCPUs (AMD EPYC, Intel Xeon).", "melt and quench on the learned potential PET-MAD-S 1.6 (with VASP's single points, to correct its pressure), 2 runs (99 atoms): 7,212 to 7,788 s each on 4 vCPUs (AMD EPYC, Intel Xeon)."]}